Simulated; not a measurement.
{"formula": "AgAu3ZnGa", "space_group": "P2_1/m", "property": "relaxed structure and formation energy", "method": {"name": "r²SCAN", "program": "dft", "known_error": "On alloys and other crystals with few anions or none in our tests, it missed measured formation enthalpies by 0.05 eV per atom and volumes by 1.5% on average. Its competing phases and elements may have used any of our builds. Put on one zero, their energies agreed within 0.13 meV per atom in nine of ten, but about one magnetic run in fifty ended in another state."}, "notes": ["The values with spin–orbit coupling rest on a further run, with no atom moved. All the others leave it out.", "The hull is built from a list of measured and predicted phases of these elements, in the same method. Most of those were relaxed by a learned potential and then loosely by DFT, which in a few left the potential's cell as it was.", "In our tests the cohesive energies of 22 transition metals missed by 0.4 eV per atom on average, and a compound carries its elements' errors in proportion.", "The states at the Fermi level are averaged over about 0.1 eV.", "A label such as Au1 counts that element's sites, in the structure's order.", "The formation energy is relative to fcc Ag, fcc Au, hcp Zn and α-Ga.", "Our list of phases has no other structure of this formula, so none was compared."], "values": {"formation_energy_eV_per_atom": -0.102, "energy_above_hull_meV_per_atom": 78, "cohesive_energy_eV_per_atom": 3.01, "band_gap_eV": 0.0, "states_at_fermi_level_per_eV_per_atom": 0.26, "unenhanced_sommerfeld_coefficient_mJ_per_K2_per_mol_of_atoms": 0.62, "density_g_per_cm3": 13.73, "volume_Å3_per_atom": 16.81, "magnetic_order": "none", "formation_energy_with_spin_orbit_eV_per_atom": -0.106, "band_gap_with_spin_orbit_eV": 0.0, "states_at_fermi_level_with_spin_orbit_per_eV_per_atom": 0.27, "dimensions_of_bonding": 3, "is_polar": false, "nearest_neighbours_Å": {"Au–Ga": 2.69, "Au–Zn": 2.69, "Ag–Ga": 2.74}, "neighbours": {"Ag": "2 Ga at 2.74 Å, 2 Ag at 2.79 Å, 5 Au at 2.79 to 2.98 Å and 3 Zn (1 at 2.93 and 2 at 2.98 Å) [cuboctahedron]", "Au1": "2 Ga at 2.73 Å, 1 Ag at 2.79 Å, 3 Zn (2 at 2.81 and 1 at 2.86 Å) and 5 Au (2 at 2.82, 2 at 2.94 and 1 at 3.15 Å)", "Au2": "3 Zn (2 at 2.69 and 1 at 3.02 Å), 5 Au (2 at 2.81, 1 at 2.98 and 2 at 3.09 Å), 3 Ag (2 at 2.83 and 1 at 2.93 Å) and 1 Ga at 2.94 Å [cuboctahedron]", "Au3": "3 Ga (1 at 2.69 and 2 at 2.70 Å), 2 Zn at 2.88 Å, 6 Au at 2.94 to 3.15 Å and 1 Ag at 2.98 Å [cuboctahedron]", "Zn": "8 Au at 2.69 to 3.02 Å, 3 Ag (1 at 2.93 and 2 at 2.98 Å) and 1 Ga at 3.03 Å [cuboctahedron]", "Ga": "6 Au at 2.69 to 2.94 Å, 2 Ag at 2.74 Å, 1 Zn at 3.03 Å and 2 Ga at 3.23 Å"}, "shortest_distances_of_other_pairs_Å": {"Zn–Zn": 3.83}, "lowest_mixture_of_other_formulas": [{"formula": "AgAu2Zn", "space_group": "P4/mmm", "share_of_atoms": 0.667, "formation_energy_eV_per_atom": -0.162, "structure_is_by_analogy": true}, {"formula": "AuGa", "space_group": "Pnma", "share_of_atoms": 0.333, "formation_energy_eV_per_atom": -0.219, "structure_is_from": "the Materials Project"}], "energy_above_that_mixture_meV_per_atom": 78}, "structure": {"cell": {"a": 6.692, "b": 3.829, "c": 8.545, "beta": 112.91}, "sites": [["Ag", "2e", -0.0015, 0.25, 0.1182], ["Au", "2e", 0.3326, 0.25, 0.4406], ["Au", "2e", 0.3396, 0.25, 0.9832], ["Au", "2e", 0.7171, 0.25, 0.3153], ["Zn", "2e", 0.6317, 0.25, 0.7879], ["Ga", "2e", 0.9832, 0.25, 0.6464]], "relaxed_in": "r²SCAN", "before_relaxation": {"source": "a calculated one from the Alexandria database", "space_group": "P2_1/m", "cell": {"a": 6.475, "b": 3.998, "c": 8.567, "beta": 110.54}, "sites": [["Ag", "2e", 0.0003, 0.25, 0.1208], ["Au", "2e", 0.3263, 0.25, 0.4452], ["Au", "2e", 0.3366, 0.25, 0.9717], ["Au", "2e", 0.6989, 0.25, 0.3096], ["Zn", "2e", 0.6389, 0.25, 0.794], ["Ga", "2e", 0.9916, 0.25, 0.6416]]}}, "notes_on_the_results": {"notes": ["DFT reaches this structure both by itself and after a learned potential has taken the relaxation's first steps. No distortion of lower symmetry was looked for, except any that an order of spins or orbitals brings, so the crystal may be unstable against one.", "No lower state came from starting with parallel spins."]}, "run_times": {"relaxation_and_ground_state": ["The learned potential PET-MAD, first guess at the structure, which DFT may not use (12 atoms): 9 s on 4 vCPUs (Intel Xeon).", "r²SCAN single point, 3 runs (12 atoms): from 16 s (160 k-points, light settings) to 23 s (50 k-points, spin-polarised) on 4 vCPUs (Intel Xeon), summing to 62 s.", "r²SCAN single point, 3 runs (12 atoms): from 9 s (160 k-points, spin-polarised, light settings) to 17 s (420 k-points) on 16 vCPUs (Intel Xeon), summing to 38 s.", "r²SCAN relaxation, 5 runs (12 atoms): from 8 s (80 k-points, 5 steps) to 54 s (420 k-points, 10 steps) on 16 vCPUs, summing to 3.2 min.", "r²SCAN single point with band energies (12 atoms, 240 k-points, bands at 318 k-points): 18 s on 16 vCPUs (Intel Xeon).", "r²SCAN single point with density of states (12 atoms, 96 k-points, 768-point k-mesh for the density of states): 30 s on 16 vCPUs (Intel Xeon).", "r²SCAN+SOC single point with density of states (12 atoms, 96 k-points, 768-point k-mesh for the density of states): 47 s on 16 vCPUs (AMD EPYC).", "Together these used 91 vCPU-minutes."]}}